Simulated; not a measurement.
{"material": "amorphous Ge₂₆Te₃₉Se₃₅", "family": "selector and phase-change alloys", "design": {"base": "Te", "second": "Ge", "second_percent": 26, "third": "Se", "third_percent": 35, "fourth": null, "fourth_percent": 0}, "nominal_atomic_percent": {"Ge": 26.0, "Se": 35.0, "Te": 39.0}, "method": "One cell of this glass, which learned potentials quenched from the melt and DFT then relaxed. One cell's values scatter about the glass's. The melts were cooled under a load, which was chosen to bring six trial glasses near their measured densities. So fast a quench leaves more disorder than a real glass has, and the composition may really crystallise or unmix. VASP then calculated the cells in r²SCAN+rVV10 at one k-point, without spin. A cell counts as relaxed if no force is over 0.15 eV/Å. A learned potential proposes how the ions follow a strain or a field, and directions in which it slides are pinned. That can leave one cell's modulus a fifth too high. The moduli are Voigt's averages, an upper bound. Neighbours are counted within 0.4 Å of the sum of their covalent radii but not across four-membered rings, and their means are over the atoms. The mean bond length averages each kind of bond's median. The formation energy is from the elements' crystals and molecules, whose runs had their own cutoff and k-meshes, with no correction. The electrons' responses are plain r²SCAN's. The spectrum is of independent electrons on a finer mesh, with the empty bands raised by HSE06's shift. Tauc's line is fitted where α is 100,000 to 400,000 per cm. The index is at 1550 nm, from that spectrum alone. The index leaves out the defects' absorption, below the Tauc gap or under 0.25 eV in r²SCAN. A nearly gapless cell's index can be a fifth from the others'.", "check_against_measurements": {"summary": "Against measurements on chalcogenide films and glasses, this method's mean error, and its root-mean-square error in a change, were: density 3% low and 4% (32 cases, and 1 with no value); Young's modulus 14% low and 20% (32 cases); index 7% high and 11% (18 cases); dielectric constant κ 4% high and 24% (8 cases, and 2 with no value); Tauc gap 22% low and 29% (27 cases). Over amorphous materials of all sorts, they were 1% high and 2% for 50 bond lengths, and 1% high and 13% for 53 coordination numbers. Between like materials the Tauc gap did no better than predicting no change. There were too few cases to judge dielectric constant κ. No formation energy or thermal conductivity was compared.", "properties": {"density": {"bar": "met", "least_change_taken_as_resolved": "10%"}, "Young's modulus": {"bar": "missed, with an error in a change of 20%, against a bar of 13% and 44% for predicting no change", "least_change_taken_as_resolved": "22%"}, "refractive index": {"bar": "missed, with an error in a change of 11%, against a bar of 3.5% and 22% for predicting no change", "least_change_taken_as_resolved": "13%"}, "mean bond length": {"bar": "missed, with an error in a change of 2.7% among films, against a bar of 2% and 22% for predicting no change", "least_change_taken_as_resolved": "4%"}, "mean coordination number": {"bar": "missed, with an error in a change of 13% (15% among films), against a bar of 10% and 69% for predicting no change", "least_change_taken_as_resolved": "17%"}}, "failed": {"Tauc gap, between like materials": "an error in a change of 29%, against a bar of 9% and 24% for predicting no change"}}, "atoms_in_the_cell": {"Ge": 26, "Se": 35, "Te": 39}, "density_g_per_cm3": 4.898, "youngs_modulus_gpa": 17.866, "mean_coordination": 2.6, "mean_bond_length_angstrom": 2.533, "formation_energy_ev_per_atom": -0.068, "refractive_index": 3.332, "tauc_gap_ev": 0.855, "bulk_modulus_gpa": 14.488, "shear_modulus_gpa": 6.901, "hse06_gap_between_levels_at_gamma_ev": 1.132, "failures": ["It gave no response to a field. The electrons didn't reach self-consistency."], "structure_from_the_learned_potential": {"cubic_cell_side_angstrom": 14.836, "positions_angstrom": {"Ge": [[12.511, 0.387, 1.706], [3.768, 12.452, 14.058], [5.583, 2.44, 7.377], [12.041, 3.741, 6.209], [11.731, 8.971, 7.912], [14.224, 3.202, 12.052], [14.151, 13.835, 3.987], [0.958, 12.462, 6.083], [8.778, 8.025, 10.257], [1.182, 5.479, 4.534], [8.095, 1.388, 9.726], [5.769, 14.476, 4.767], [3.688, 11.461, 10.802], [13.87, 0.387, 9.998], [9.778, 6.764, 13.517], [1.256, 6.319, 12.468], [14.796, 2.612, 2.576], [9.111, 2.603, 7.718], [12.863, 12.57, 12.19], [0.832, 10.191, 12.68], [14.74, 8.818, 6.109], [10.037, 12.761, 13.466], [5.714, 9.562, 9.382], [3.294, 2.809, 4.393], [5.005, 13.531, 1.83], [5.993, 6.157, 8.065]], "Se": [[11.194, 10.92, 12.449], [10.291, 4.69, 7.774], [2.253, 2.003, 2.403], [7.455, 2.914, 6.016], [2.859, 13.905, 0.828], [4.045, 1.003, 5.993], [1.719, 10.259, 5.487], [1.643, 10.293, 10.472], [11.166, 8.141, 10.079], [0.893, 6.716, 6.527], [4.381, 4.371, 8.042], [8.611, 8.665, 12.565], [7.707, 6.028, 14.403], [5.792, 0.936, 9.178], [13.245, 1.273, 4.003], [3.438, 13.495, 11.973], [1.645, 13.831, 4.25], [7.405, 13.949, 6.41], [4.353, 7.843, 8.466], [14.104, 1.684, 0.489], [0.511, 4.43, 13.723], [4.857, 12.417, 3.94], [11.776, 14.412, 13.228], [13.357, 12.902, 9.91], [4.982, 4.271, 3.985], [14.756, 12.179, 13.574], [5.992, 12.228, 0.067], [13.43, 12.66, 5.891], [1.501, 3.456, 5.784], [1.799, 13.403, 8.106], [13.273, 12.983, 1.979], [0.183, 0.945, 12.022], [12.926, 8.785, 4.581], [7.98, 9.692, 8.8], [14.046, 9.436, 8.285]], "Te": [[6.452, 0.8, 13.296], [7.543, 5.731, 10.109], [2.979, 6.079, 2.744], [2.871, 9.952, 14.422], [4.392, 4.223, 12.227], [5.332, 8.58, 5.139], [11.713, 2.972, 12.843], [8.272, 2.478, 12.109], [10.808, 3.734, 1.762], [5.067, 3.014, 14.622], [10.651, 11.263, 7.416], [5.386, 9.871, 11.966], [14.162, 4.235, 9.643], [11.201, 5.476, 11.677], [9.399, 12.716, 1.143], [7.269, 6.763, 5.881], [11.155, 1.101, 7.033], [10.076, 4.214, 4.389], [0.788, 7.822, 1.985], [3.713, 6.611, 13.358], [11.716, 1.928, 9.866], [7.86, 13.064, 11.949], [11.441, 7.706, 0.48], [9.948, 0.702, 1.442], [6.268, 0.861, 2.499], [13.944, 5.051, 2.997], [7.95, 9.647, 1.901], [1.636, 5.791, 9.974], [4.712, 11.774, 8.463], [9.728, 7.622, 2.573], [9.272, 10.528, 5.088], [14.172, 8.105, 12.8], [8.001, 3.744, 0.682], [1.801, 10.383, 2.158], [11.426, 7.241, 5.991], [5.642, 8.158, 2.46], [9.061, 13.19, 4.58], [9.215, 13.85, 9.705], [0.634, 0.853, 7.97]]}}, "structure_relaxed_by_dft": {"cubic_cell_side_angstrom": 14.835, "positions_angstrom": {"Ge": [[12.482, 0.254, 1.895], [4.275, 12.544, 13.607], [5.516, 2.48, 7.386], [12.01, 3.695, 6.149], [11.656, 8.965, 7.855], [14.237, 3.255, 12.068], [14.263, 13.674, 4.081], [1.176, 12.361, 6.17], [8.741, 7.965, 10.225], [1.124, 5.465, 4.458], [8.042, 1.422, 9.821], [5.78, 14.526, 4.798], [3.547, 11.694, 10.579], [13.992, 0.41, 9.988], [9.734, 6.736, 13.594], [1.165, 6.452, 12.589], [14.82, 2.457, 2.628], [9.09, 2.617, 7.797], [12.996, 12.578, 12.098], [0.975, 10.277, 12.728], [14.76, 8.836, 6.185], [10.198, 12.74, 13.416], [5.618, 9.554, 9.381], [3.28, 2.788, 4.378], [5.329, 13.574, 1.72], [5.941, 6.144, 7.989]], "Se": [[11.256, 10.965, 12.183], [10.31, 4.674, 7.76], [2.256, 1.821, 2.442], [7.437, 2.961, 6.091], [3.43, 14.149, 0.413], [4.015, 1.009, 5.999], [1.928, 10.106, 5.958], [1.636, 10.253, 10.454], [11.122, 8.059, 9.999], [0.799, 6.655, 6.486], [4.273, 4.412, 7.942], [8.622, 8.618, 12.543], [7.588, 5.998, 14.261], [5.712, 1.124, 9.308], [13.317, 1.143, 4.124], [3.124, 13.7, 11.666], [1.781, 13.577, 4.181], [7.394, 13.986, 6.453], [4.291, 7.805, 8.442], [14.1, 1.438, 0.59], [0.363, 4.541, 13.801], [4.965, 12.509, 3.858], [11.888, 14.42, 13.125], [13.587, 12.919, 9.841], [4.93, 4.301, 4.003], [14.777, 12.225, 13.598], [6.533, 12.145, 0.346], [13.645, 12.526, 6.054], [1.442, 3.44, 5.714], [2.001, 13.51, 8.108], [12.968, 12.79, 2.279], [0.293, 1.033, 12.0], [12.974, 8.93, 4.595], [7.92, 9.664, 8.82], [13.953, 9.351, 8.359]], "Te": [[6.257, 0.894, 13.426], [7.463, 5.683, 10.049], [2.91, 6.037, 2.657], [2.975, 10.096, 14.485], [4.243, 4.305, 12.263], [5.227, 8.63, 5.155], [11.727, 2.916, 12.815], [8.21, 2.462, 12.248], [10.725, 3.544, 1.702], [4.949, 3.136, 14.682], [10.578, 11.252, 7.34], [5.303, 10.238, 11.912], [14.167, 4.351, 9.685], [11.165, 5.45, 11.755], [10.027, 12.399, 1.115], [7.221, 6.829, 5.829], [11.15, 1.091, 7.058], [10.032, 4.135, 4.318], [0.636, 7.575, 1.724], [3.69, 6.788, 13.309], [11.772, 1.858, 9.843], [7.878, 13.129, 12.208], [11.226, 7.61, 0.754], [9.973, 0.538, 1.397], [6.371, 0.976, 2.627], [13.909, 4.891, 2.917], [7.834, 9.719, 1.932], [1.606, 5.9, 10.114], [4.721, 11.733, 8.262], [9.302, 7.413, 2.648], [9.196, 10.565, 4.962], [14.15, 8.291, 12.866], [7.826, 3.787, 0.719], [1.426, 10.189, 1.975], [11.469, 7.301, 5.874], [5.434, 8.37, 2.442], [9.036, 13.256, 4.597], [8.966, 13.781, 9.764], [0.732, 0.891, 7.963]]}}, "run_times": ["melt and quench on a learned NEP in LAMMPS, and an anneal on PET-MAD-S 1.6, 6 runs (100 atoms): 1,046 to 1,864 s each on 4 vCPUs (AMD EPYC).", "r²SCAN+rVV10 relaxation in VASP, 6 runs (100 atoms): 862 to 1,329 s each on 16 vCPUs (AMD EPYC, Intel Xeon).", "r²SCAN response to a field in VASP, with no result, 3 runs: 167 to 11,402 s each on 16 vCPUs (AMD EPYC, Intel Xeon).", "r²SCAN+rVV10 elastic constants in VASP, 6 runs (100 atoms): 848 to 1,336 s each on 16 vCPUs (AMD EPYC, Intel Xeon).", "HSE06 levels in VASP, 4 runs (100 atoms): 193 to 292 s each on 16 vCPUs (AMD EPYC, Intel Xeon).", "r²SCAN optical spectrum in VASP, 4 runs (100 atoms): 697 to 1,085 s each on 16 vCPUs (AMD EPYC, Intel Xeon).", "r²SCAN response to a field in VASP (100 atoms): 1,621 s on 16 vCPUs (Intel Xeon).", "r²SCAN+rVV10 force constants in VASP (100 atoms): 823 s on 16 vCPUs (Intel Xeon)."]}